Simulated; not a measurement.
{"formula": "Ba6AsP2", "space_group": "C2/m", "property": "a calculation that gave no result", "of": {"calculation": "the spins' linear response", "settings": {"transition": "Curie", "functional": "r2SCAN"}}, "method": {"name": "the spins' linear response, for the crystal as relaxed in r²SCAN+rVV10", "program": "dft"}, "caution": "The crystal's structure or ground state is in some doubt; see the notes after the results.", "structure": {"cell": {"a": 20.663, "b": 4.704, "c": 9.394, "beta": 104.21}, "sites": [["Ba", "4i", 0.1611, 0, 0.1055], ["Ba", "4i", 0.1749, 0, 0.5693], ["Ba", "4i", 0.4918, 0, 0.7605], ["As", "2a", 0, 0, 0], ["P", "4i", 0.3334, 0, 0.6624]], "relaxed_in": "r²SCAN+rVV10", "starting_structure": "a calculated one from the Alexandria database"}, "ground_state": {"method": "r²SCAN+rVV10", "program": "dft", "energy_above_hull_meV_per_atom": 30, "magnetic_order": "ferromagnetic"}, "notes_on_the_results": {"notes": ["The calculation in r²SCAN gave no ordering temperature. The response couldn't be completed, as happens where a moment dies on the finer mesh or the state is unstable, so there are no values.", "The remaining notes are on the crystal's structure and ground state.", "DFT often gives a metal weak moments that the real one lacks, so this one's may not be real.", "A distortion to a lower symmetry shifts atoms by up to 0.06 Å, which is averaged out in the structure that is given.", "The ground state's bands, in r²SCAN+rVV10, touch or overlap only slightly, and that functional can close a real gap."]}, "run_times": {"this_calculation": ["r²SCAN single point (9 atoms, 36 k-points, spin-polarised, light settings): 23 s on 4 vCPUs (AMD EPYC).", "r²SCAN single point with exchange couplings, stopped by an error (9 atoms, 270 k-points, spin-polarised): 9.1 min on 32 vCPUs (AMD EPYC).", "Together these used 4.9 vCPU-hours."]}}